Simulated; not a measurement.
{"formula": "SbI3", "space_group": "R-3", "property": "relaxed structure and ground state", "method": {"name": "r²SCAN+rVV10", "program": "dft", "spin_orbit_shift_from": {"band gap": "r²SCAN+rVV10+SOC", "formation energy": "r²SCAN+rVV10+SOC"}, "in_general": "The crystal is relaxed with density functional theory in a plane-wave PAW code, using r²SCAN+rVV10, with spin. That is r²SCAN, a meta-GGA functional, with the nonlocal rVV10 term for dispersion forces. DFT starts from a learned potential's guess (PET-MAD or PET-OMat) where that lies near the starting structure, and from the starting structure too where the guess goes far. A few collinear magnetic orders are tried wherever a moment survives, and the relaxation keeps the starting symmetry unless such an order lowers it. All this is at 0 K, for perfectly ordered crystals, without zero-point energy, spin–orbit coupling or a Hubbard U."}, "values": {"volume_Å3_per_atom": 41.16, "density_g_per_cm3": 5.07, "formation_energy_eV_per_atom": -0.367, "cohesive_energy_eV_per_atom": 2.16, "band_gap_eV": 2.25, "least_direct_gap_eV": 2.27, "formation_energy_with_spin_orbit_eV_per_atom": -0.352, "band_gap_with_spin_orbit_eV": 1.84, "magnetic_order": "none"}, "structure": {"cell": {"a": 7.423, "c": 20.701}, "sites": [["Sb", "6c", 0, 0, 0.1683], ["I", "18f", 0.0057, 0.3366, 0.919]], "relaxed_in": "r²SCAN+rVV10", "starting_structure": "a measured one from the Crystallography Open Database", "before_relaxation": {"space_group": "R-3", "cell": {"a": 7.48, "c": 20.9}, "sites": [["Sb", "6c", 0, 0, 0.182], ["I", "18f", 0.002, 0.3415, 0.9195]]}}, "measured": ["Measured at an unlisted temperature: a = 7.480 Å and c = 20.900 Å (Zeitschrift für Kristallographie 123, 67, 1966; COD 8104286). The relaxed volume is 2.5% smaller. In the measured cell, the relaxed fractional coordinates put every atom within 0.29 Å of its measured place."], "notes_on_the_results": {"notes": ["Relaxed SbI₃: space group R-3, 8 atoms in the primitive cell, 41.16 Å³ per atom, 5.07 g/cm³", "Neighbours: Sb has 6 I (3 at 3.00 and 3 at 3.07 Å) [SbI₆ octahedron]. I has 2 Sb at 3.00 and 3.07 Å (90° apart).", "The strongest bonds, judged by their lengths, form layers, and the shortest contact between those is I–I at 4.16 Å.", "DFT ends in this structure both from the starting structure and from a learned potential's guess.", "Formation energy: −0.367 eV per atom, from rhombohedral Sb (space group R-3m) and solid I₂ (space group Cmce).", "Magnetism: no moments survive from a start with parallel spins.", "Band gap (r²SCAN+rVV10): 2.25 eV, indirect, from a point near k = (0, 0.05, 1.12) to a point near k = (0.16, 0.15, 0.24). The least direct gap is 2.27 eV, at a point near k = (0, 0, 1.2). Here k is in the reciprocal axes of the conventional cell.", "Band gap in r²SCAN+rVV10, with spin–orbit coupling: 1.84 eV, against 2.25 eV without it. With it the least direct gap is 1.92 eV.", "In r²SCAN+rVV10 the coupling raises the formation energy by 0.015 eV per atom, to −0.352."]}, "run_times": {"this_calculation": ["r²SCAN+rVV10 single point, 3 runs (8 atoms): from 12 s (25 k-points) to 48 s (3×3×3 k-mesh, spin-polarised) on 4 vCPUs (AMD EPYC), summing to 1.8 min.", "r²SCAN+rVV10 relaxation, 3 runs (8 atoms): from 1.9 min (25 k-points, 7 steps) to 2.7 min (3×3×3 k-mesh, 9 steps) on 4 vCPUs (AMD EPYC), summing to 6.6 min.", "r²SCAN+rVV10 relaxation (8 atoms, 5×5×5 k-mesh, 3 steps): 15 s on 16 vCPUs (AMD EPYC).", "r²SCAN+rVV10 single point with band energies, 3 runs (8 atoms, 3×3×3 k-mesh): from 23 s (bands at 15 k-points) to 43 s (bands at 51 k-points) on 4 vCPUs (Intel Xeon), summing to 1.8 min.", "r²SCAN+rVV10+SOC single point with band energies, 2 runs (8 atoms, 25 k-points): 22 s (bands at 12 k-points) and 3.0 min (with a search for the band edges over many further k-points) on 16 vCPUs (AMD EPYC).", "Together these used 99 vCPU-minutes."]}}